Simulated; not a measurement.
{"formula": "Y3Si6N11", "space_group": "P4bm", "property": "spontaneous polarisation and its reversal", "method": {"name": "r²SCAN, by the Berry phase along a path from a relaxed non-polar structure, at 0 K", "program": "The DFT code, with our own scripts for that structure, the path, the branch and the barrier", "known_error": "No measurement tests this route's polarisation, but those of 22 ferroelectric phases were typically 28% from the measured ones in our tests."}, "notes": ["The polarisation by this route is the change from the reference, a non-polar structure halfway to the reversed crystal, on the one branch that the Berry phase follows over 12 points of a path from there to the crystal, which are interpolated and not relaxed. It is the charge that this route carries, and one that moves other atoms, or turns whole molecules, can give another size or the opposite sign.", "The reference was relaxed with its symmetry held, and is given with its own axes, origin and order of sites.", "The shifts of the crystal's sites run from the reference to the crystal, and are measured from the mean of the N atoms.", "The reference is the top of the path. Another route could be easier.", "The ideal field comes from the path's steepest slope of the energy against the polarisation, with the whole crystal turning over at once. Real crystals switch at far lower fields, by moving the walls between domains, if they don't break down first.", "The search went on to far references, which take a large shear, or a shift of over 1.2 Å for some atom or 0.56 Å as a root mean square.", "The remaining notes are on the crystal's structure and ground state.", "The gap in r²SCAN is typically 20 to 30% too narrow, by our tests."], "caution": "Some of these results are doubtful; see the notes after them.", "structure": {"cell": {"a": 9.9, "c": 4.85}, "sites": [["Y", "2a", 0, 0, 0], ["Y", "4c", 0.1826, 0.6826, 0.0128], ["Si", "4c", 0.3809, 0.8809, 0.07], ["Si", "8d", 0.0798, 0.2083, 0.5579], ["N", "2b", 0.5, 0, 0.1012], ["N", "4c", 0.3476, 0.8476, 0.7218], ["N", "8d", 0.0791, 0.2235, 0.2036], ["N", "8d", 0.0793, 0.8189, 0.6799]], "relaxed_in": "r²SCAN", "starting_structure": "a calculated one from the Materials Project"}, "values": {"spontaneous_polarisation_μC_per_cm2": null, "switching_barrier_upper_bound_meV_per_atom": 356, "polar_well_depth_upper_bound_meV_per_atom": null, "ideal_switching_field_upper_bound_MV_per_cm": 57.1, "polarisation_by_this_route_μC_per_cm2": 157, "its_components_along_the_axes_μC_per_cm2": {"c": -157}, "quanta_between_branches_μC_per_cm2": {"c": 16.3}, "shifts_along_the_polarisation_Å": {"Y1": 0.92, "Y2": 0.85, "Si1": 0.58, "Si2": 0.64, "N1": 0.43, "N2": -0.16, "N3": -0.07, "N4": 0.04}, "reference_band_gap_eV": 1.26, "reference_energy_above_the_crystal_meV_per_atom": 356, "reference_structure": {"space_group": "P4/mbm", "cell": {"a": 10.267, "c": 4.093}, "sites": [["Y", "2a", 0, 0, 0], ["Y", "4g", 0.1794, 0.6794, 0], ["Si", "4g", 0.3865, 0.8865, 0], ["Si", "8j", 0.0735, 0.2127, 0.5], ["N", "2d", 0, 0.5, 0], ["N", "4h", 0.3685, 0.8685, 0.5], ["N", "8i", 0.0743, 0.2246, 0], ["N", "8j", 0.0907, 0.813, 0.5]]}}, "ground_state": {"method": "r²SCAN", "program": "dft", "energy_above_hull_meV_per_atom": 0, "magnetic_order": "none"}, "notes_on_the_results": {"notes": ["The polarisation is given as this route's and not as the crystal's, since a path with a barrier of over 300 meV per atom doesn't show that a field could reverse the crystal.", "The path has a gap at every point that was calculated.", "Another reference, in space group P2_1/c, lies 311 meV per atom above the crystal. Its unrelaxed path's barrier is 668 meV per atom. By that route the polarisation would be 39.0 μC/cm² along +c, since other atoms end in other places, and so more or less charge is carried across the crystal.", "The reference lies so high that it says little of how firmly the crystal is polar, and no depth is given for the polar well.", "A far one, in space group P2/c, lies 685 meV per atom above the crystal. It gives no polarisation, since it has no gap, or one under 0.15 eV, in r²SCAN (whose gaps are usually too narrow)."]}, "run_times": {"this_property": ["r²SCAN relaxation, 6 runs (40 atoms): from 7 s (24 k-points, 2 steps) to 36 s (20 k-points, 24 steps) on 16 vCPUs (AMD EPYC), summing to 1.8 min.", "r²SCAN single point, 3 runs (40 atoms): from 9 s (90 k-points) to 20 s (192 k-points) on 16 vCPUs (AMD EPYC), summing to 44 s.", "r²SCAN single point with band energies, 3 runs (40 atoms): from 10 s (20 k-points, bands at 5 k-points) to 20 s (20 k-points, bands at 74 k-points) on 16 vCPUs (AMD EPYC), summing to 43 s.", "r²SCAN single point with band energies (40 atoms, 24 k-points, bands at 3 k-points): 13 s on 4 vCPUs (AMD EPYC).", "r²SCAN single point with Berry-phase polarisation, 16 runs (40 atoms): from 56 s to 1.8 min (both of those: 45 k-points) on 16 vCPUs (AMD EPYC), summing to 20 min.", "r²SCAN single point with Berry-phase polarisation, 13 runs (40 atoms): from 97 s (45 k-points) to 2.5 min (72 k-points) on 4 vCPUs (AMD EPYC), summing to 28 min.", "Together these used 8.0 vCPU-hours."]}}